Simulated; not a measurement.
{"title": "ClF₃ breaking its Cl–F bond, on bare monoclinic HfO₂(-111)", "sort": "an etchant's dissociation", "process": "chemical etching, by neutral molecules or atoms in a vacuum, with no ions, light or solvent", "equation": "the surface + ClF₃(g) → ClF (on 1 O) + 2 F (each on 1 Hf)", "notation": "A star marks an atom that is bound to the rest of the solid, a dot a dangling bond, and (g) one molecule or atom in the gas.", "surface": "bare monoclinic HfO₂(-111).", "molecules": ["ClF₃, chlorine trifluoride"], "series": [{"series": "A molecule breaks one of its bonds on a bare surface (the surface: bare monoclinic HfO₂(-111))", "what_changes": "the etchant", "here": "ClF₃"}, {"series": "A molecule breaks one of its bonds on a bare surface (the etchant: ClF₃)", "what_changes": "the surface and its site", "here": "bare monoclinic HfO₂(-111)"}], "method": {"slab": "The slab was cut from the bulk crystal, with 3 trilayers, of which the lowest is held. Its back is bare and relaxed. For this record DFT relaxed all but the 36 held atoms of the slab's 108 (Hf₃₆O₇₂), in a periodic cell of 11.87 by 12.09 Å at 114° (1.31 nm²) that is 25 Å high.", "dft": "Plane-wave PAW DFT, with a cutoff of 570 eV (around which the plane waves fade out), the Γ point alone, Gaussian smearing of 0.01 eV and a dipole correction. Each gas is one molecule in a box, at the same cutoff. Structures were converged on r²SCAN+rVV10's own forces, to 0.03 eV/Å unless a doubt says otherwise, by our optimiser, in which a learned potential only chooses the next point. Each energy is then a single point with a search for lower electronic states, magnetic ones included. The values in HSE06-D3(BJ), rev-vdW-DF2, RPBE and ωB97M-V are such single points on r²SCAN+rVV10's structures, and not those methods' own minima or saddles. RPBE has no dispersion term, so can put a state that dispersion binds, as it does a large adsorbed molecule, far too high.", "search": "Paths were searched with the potential PET-MAD (PET-MAD-S 1.6, learned from r²SCAN without spin), with D3(BJ) added. From 16 choices of reacting atoms it relaxed 379 poses with the bonds half made, tried to climb from 54 of them to saddles, and drove the bonds from 30 other starts, and found 29 paths, repeats included. One of the lowest paths was then tried in DFT. A path, or another reaction altogether, may exist. Beside those counts, a second search from 40 new starts, with another learned potential, offered DFT no further path. The lowest product was sought from poses of the whole gas, and then by 652 relaxations in another learned potential, with the fragments set down at random sites or as in like cases' products. DFT relaxed 4 of the forms that those searches gave. The times that are listed leave out those searches' runs on the potentials.", "zero_point_terms": "They are harmonic, from the vibrations of 12 atoms at and around the reacting bonds, with all the others held.", "warnings": "The optimiser's points go through the program's interface for dynamics, which can warn of a trajectory's energy whenever the search jumps to an unrelated structure. A real change of electronic state at a given structure shows against its single point, and is then listed as a doubt."}, "known_errors": ["This sort of step hasn't been checked against measurements. Where 17 saddles from the same search were set against experiments, mostly for small molecules on silicon and metals, r²SCAN+rVV10's energy from the gas was off by 0.38 eV on average (70% of their mean size), and too low in 16.", "In a random 44 steps with a whole barrier, a harder search from another seed moved that by a mean 0.04 eV (3%), and lowered no highest saddle by over 0.05 eV, but in two it found only a barrier 0.3 or 0.5 eV (5 or 48%) higher. Of eight with a partial or stray path, it lowered one by 1.05 eV (75% of those barriers' mean). Of 11 with no barrier, it gave a saddle in one. ", "Energies are electronic ones, extrapolated to no smearing, with no zero-point, thermal or entropy terms and no spin–orbit coupling. They hold for this slab and coverage, and the slab's size wasn't varied for this case."], "doubts": ["Some of these results are doubtful; see the notes after them."], "reacting_bonds": {"mechanism_searched": "One Cl–F bond parts. The halves were drawn towards open atoms of the surface, but are free to end anywhere, or to part further.", "where_the_product's_search_began": "with F drawn to Hf and Cl to O", "bonds_to_break": ["F111–Cl109"], "pairs_that_the_search_drew_together": ["Hf97–F111", "O107–Cl109"]}, "outcome": "No path for this step was found, so the barrier is unknown. The search ended thus: “The search hadn't ended after 540 DFT calculations.” The product is the lowest that a separate search with the potential found, relaxed by DFT. That was the first search's, and one with just the named bonds changed was then found. The lowest product found with no other bond of the gas parted is ClF₂ (on 1 Hf and 1 O) + F (on 3 Hf).", "values": [{"quantity": "barrier", "definition": "No path was found.", "eV": null}, {"quantity": "adsorption energy"}, {"quantity": "reaction energy", "definition": "The energy of the surface after the step less that of the reactants apart. It's negative where the step releases energy.", "eV": {"r²SCAN+rVV10": -3.93, "HSE06-D3(BJ)": -3.82, "rev-vdW-DF2": -3.45, "RPBE": -2.47, "ωB97M-V": -4.0}, "agreement": "The slab's 4 methods with dispersion agree on the sign, and span 0.55 eV, or 14% of r²SCAN+rVV10's value. RPBE, without dispersion, has the same sign as r²SCAN+rVV10.", "zero_point_term_to_add_eV": {"r²SCAN+rVV10": 0.04}}, {"quantity": "reaction energy to the lowest product found, with no further reaction", "definition": "The energy of the same bond's splitting, to the lowest product of a separate search over sites and conformers, which a learned potential proposed and DFT relaxed. No path to that product was calculated. This case's series take this value. In it Cl109 is bonded to O107, F112 and F110; F111 is bonded to Hf90, Hf97 and Hf82. The first search's own product is lower, but has reacted further.", "eV": {"r²SCAN+rVV10": -3.89, "HSE06-D3(BJ)": -3.67, "rev-vdW-DF2": -3.38, "RPBE": -2.34, "ωB97M-V": -3.97}, "agreement": "The slab's 4 methods with dispersion agree on the sign, and span 0.59 eV, or 15% of r²SCAN+rVV10's value. RPBE, without dispersion, has the same sign as r²SCAN+rVV10."}], "states": {"about": "All of these are r²SCAN+rVV10's, unless a key names another method. An atom's number is its place in the cell, and a bonded neighbour is any atom within about 1.3 times the sum of the covalent radii, which at a saddle can be a mere contact. Energies count from the surface before the step, with any arriving gas far away. A slab's gap and edges are those of the whole thin slab at its k-points, surface states and underside included, so they aren't the material's own. Where a molecule has no bound empty level, its LUMO is a state of its box. The dipole is the whole cell's, and is positive where its positive end is on top.", "in_order": [{"state": "the surface before the step", "is": "a minimum", "bonded_neighbours_Å": {"Hf97": "O107 1.97, O73 1.99, O94 2.11, O76 2.24, O100 2.26, O103 2.26", "O107": "Hf83 1.97, Hf97 1.97"}, "bader_charges_e": {"Hf97": 2.69, "O107": -1.25}, "gap_eV": {"r²SCAN+rVV10": 4.56, "HSE06-D3(BJ)": 5.67}, "band_edges_from_the_vacuum_eV": {"r²SCAN+rVV10": {"highest_filled": -6.86, "lowest_empty": -2.3}, "HSE06-D3(BJ)": {"highest_filled": -7.54, "lowest_empty": -1.87}}, "dipole_e_Å": 0.0}, {"state": "the arriving gas", "is": "a molecule of ClF₃", "lengths_Å": {"F111–Cl109": 1.61}, "bonded_neighbours_Å": {"Cl109": "F111 1.61, F110 1.71, F112 1.71", "F111": "Cl109 1.61"}, "bader_charges_e": {"Cl109": 1.31, "F111": -0.37}, "homo_lumo_gap_eV": {"r²SCAN+rVV10": 3.45, "HSE06-D3(BJ)": 5.12}}, {"state": "the adsorbed complex", "is": "a minimum off the path, the lowest that was found with the gas whole, which may lie at another site", "energy_eV": -1.28, "lengths_Å": {"F111–Cl109": 1.69, "F112–Hf92": 2.13, "Cl109–O85": 2.07}, "bonded_neighbours_Å": {"O85": "Cl109 2.07, Hf82 2.18, Hf90 2.19, Hf92 2.27", "Hf92": "O104 2.04, O71 2.10, O95 2.15, O80 2.20, O102 2.26, O85 2.27, F112 2.13", "Cl109": "F111 1.69, F110 1.72, F112 1.96, O85 2.07", "F111": "Cl109 1.69", "F112": "Cl109 1.96, Hf92 2.13"}, "bader_charges_e": {"O85": -1.2, "Hf92": 2.74, "Cl109": 1.17, "F111": -0.41, "F112": -0.6, "sum over the atoms from the gas": -0.3}, "gap_eV": {"r²SCAN+rVV10": 2.65, "HSE06-D3(BJ)": 3.79}, "dipole_e_Å": -0.27, "other_bonds_since_the_reactants": "O85–Cl109 and Hf92–F112 formed"}, {"state": "the surface after the step", "is": "a minimum", "energy_eV": -3.93, "lengths_Å": {"F111–Cl109": 2.85, "Hf97–F111": 1.94, "O107–Cl109": 1.53}, "bonded_neighbours_Å": {"Hf97": "F111 1.94, O94 2.05, O76 2.10, O73 2.16, O103 2.17, O100 2.29, O107 2.40", "O107": "Cl109 1.53, Hf83 2.25, Hf97 2.40", "Cl109": "O107 1.53, F110 1.67", "F111": "Hf97 1.94"}, "bader_charges_e": {"Hf97": 2.75, "O107": -0.91, "Cl109": 1.26, "F111": -0.73, "sum over the atoms from the gas": -0.58}, "gap_eV": {"r²SCAN+rVV10": 2.49, "HSE06-D3(BJ)": 3.69}, "band_edges_from_the_vacuum_eV": {"r²SCAN+rVV10": {"highest_filled": -7.03, "lowest_empty": -4.54}, "HSE06-D3(BJ)": {"highest_filled": -7.72, "lowest_empty": -4.03}}, "dipole_e_Å": -0.13, "other_bonds_since_the_reactants": "Hf89–F112 formed, and Hf97–O107 and Cl109–F112 parted"}]}, "structures": {"about": "Positions in Å of the reacting groups and the atoms that hold them, with the vacuum along +z. The minima and saddles are r²SCAN+rVV10's. The slab is periodic in its plane, so two bonded atoms may be printed a cell apart.", "the surface before the step": "O73 0.40 10.07 12.28; O76 -2.39 10.92 12.62; Hf83 2.07 9.14 13.35; Hf89 2.66 13.04 13.33; O94 0.75 12.50 13.83; Hf97 -0.53 10.83 13.87; O100 -1.74 8.95 14.22; O103 -1.68 12.72 14.33; O107 0.99 9.96 14.77", "the surface after the step": "O73 0.41 9.87 12.43; O76 -2.38 10.92 12.65; Hf83 2.21 9.01 13.14; Hf89 2.64 12.98 13.49; O94 0.62 12.42 13.57; Hf97 -0.73 10.92 13.94; O100 -1.74 8.87 14.15; O103 -1.74 12.81 14.26; O107 1.31 10.08 14.89; Cl109 1.87 10.52 16.25; F110 1.60 9.16 17.17; F111 -0.94 10.84 15.86; F112 2.44 12.51 15.47"}, "notes_on_the_results": {"doubts": ["By the surface after the step, Cl109–F112 parted too. The search didn't ask for that, and the energies include it."]}, "run_times": ["search for the step's paths with the learned potential PET-MAD and D3(BJ), 2 runs (112 atoms): 1,602 to 4,597 s each on 16 vCPUs (AMD EPYC).", "starts for a second search with the learned potential PET-MAD and D3(BJ), 2 runs (112 atoms): 286 to 547 s each on 8 vCPUs (AMD EPYC).", "searches for saddles and their ends with a learned potential, and not DFT, 2 runs (112 atoms): 88 to 173 s each on one shared H100.", "r²SCAN+rVV10 relaxation, with the learned potential PET-MAD choosing the steps, 10 runs (108 to 112 atoms): 39 to 450 s each on 16 vCPUs (AMD EPYC, AMD EPYC 9755, Intel Xeon).", "r²SCAN+rVV10 single point, with a search for lower electronic states, 10 runs (108 to 112 atoms): 88 to 302 s each on 16 vCPUs (AMD EPYC, AMD EPYC 9755, Intel Xeon).", "r²SCAN+rVV10 relaxation of a molecule in the DFT code, with the learned potential PET-MAD choosing the steps (4 atoms): 16 s on 8 vCPUs (AMD EPYC).", "r²SCAN+rVV10 single point of a molecule in the DFT code, with a search for lower electronic states (4 atoms): 16 s on 8 vCPUs (AMD EPYC).", "r²SCAN+rVV10 search for saddles and their ends in the DFT code, with the learned potential PET-MAD choosing the steps, 2 runs (112 atoms): 5,617 to 9,002 s each on 16 vCPUs (AMD EPYC).", "search for the lowest product with the learned potential PET-MAD and D3(BJ) (112 atoms): 447 s on 16 vCPUs (AMD EPYC).", "rev-vdW-DF2 single point, with a search for lower electronic states, 5 runs (108 to 112 atoms): 56 to 100 s each on 16 vCPUs (AMD EPYC, Intel Xeon 6975P-C).", "RPBE single point, with a search for lower electronic states, 5 runs (108 to 112 atoms): 40 to 74 s each on 16 vCPUs (AMD EPYC, Intel Xeon, Intel Xeon 6975P-C).", "HSE06-D3(BJ) single point, with a search for lower electronic states, 2 runs (108 to 112 atoms): 23 s each on one H100.", "ωB97M-V single point, with a search for lower electronic states (112 atoms): 52 s on one H100.", "rev-vdW-DF2 single point of a molecule in the DFT code, with a search for lower electronic states (4 atoms): 15 s on 8 vCPUs (AMD EPYC).", "RPBE single point of a molecule in the DFT code, with a search for lower electronic states (4 atoms): 6 s on 8 vCPUs (AMD EPYC).", "HSE06-D3(BJ) single point of a molecule in the DFT code, with a search for lower electronic states (4 atoms): 34 s on 8 vCPUs (Intel Xeon).", "ωB97M-V single point of a molecule in the DFT code, with a search for lower electronic states (4 atoms): 63 s on 8 vCPUs (Intel Xeon).", "ωB97M-V single point, with a search for lower electronic states, 3 runs (108 to 112 atoms): 40 to 41 s each on one H200.", "HSE06-D3(BJ) single point, with a search for lower electronic states, 2 runs (112 atoms): 18 to 19 s each on one H200.", "r²SCAN+rVV10 force constants by finite differences in the DFT code, 4 runs (108 to 112 atoms): 548 to 2,024 s each on 16 vCPUs (AMD EPYC, Intel Xeon).", "r²SCAN+rVV10 force constants by finite differences in the DFT code (4 atoms): 137 s on 8 vCPUs (Intel Xeon).", "HSE06-D3(BJ) single point, with a search for lower electronic states (112 atoms): 1,348 s on 16 vCPUs (Intel Xeon).", "ωB97M-V single point, with a search for lower electronic states (112 atoms): 2,992 s on 16 vCPUs (Intel Xeon)."]}